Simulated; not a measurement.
{"formula": "Fe7Ge4", "space_group": "Cmcm", "property": "electric field gradients and quadrupole couplings", "method": {"name": "r²SCAN", "program": "dft", "known_error": "In our tests on 74 crystals, none a known magnet or with a U, 83 quadrupole couplings lay typically 10% from the measured ones, but small ones can be far off, and in four salts with nearly degenerate d orbitals Fe's Mössbauer splittings were mostly 1.6 to 3 times too large."}, "notes": ["The gradients are for atoms at rest. Vzz is the tensor's principal value of largest size. A coupling is the size of eQVzz/h, for the isotope's tabulated quadrupole moment Q (Stone, IAEA, INDC(NDS)-0833, 2021). A site's number counts its element's sites in the structure's order.", "The gradients are those of the magnetic state, whose order, uneven filling of the orbitals or slight distortion can give a site a gradient or an asymmetry that the structure's symmetry forbids. Where it makes a site's atoms differ, the largest is given. An NQR line leaves out the hyperfine field of that order, which would split it.", "The remaining notes are on the crystal's structure and ground state.", "r²SCAN puts the magnetic metals Cr, Fe and Co too low in energy beside many of their compounds, so one that has been made can seem unstable, most of all where that element is among its competing phases.", "r²SCAN can give a metal moments that are too large, or that the real one lacks, and can choose the wrong order."], "caution": "Some of these results are doubtful; see the notes after them.", "values": {"sites": {"Fe1": {"Vzz_1e21_V_per_m2": -6.01, "asymmetry": 0.26}, "Fe2": {"Vzz_1e21_V_per_m2": -2.81, "asymmetry": 0.68}, "Fe3": {"Vzz_1e21_V_per_m2": 3.38, "asymmetry": 0.94}, "Fe4": {"Vzz_1e21_V_per_m2": 5.09, "asymmetry": 0.95}, "Fe5": {"Vzz_1e21_V_per_m2": -4.32, "asymmetry": 0.47}, "Ge1": {"Vzz_1e21_V_per_m2": 14.4, "asymmetry": 0.06, "Vzz_axis": "along c", "isotope": "73Ge", "quadrupole_coupling_size_MHz": 68.3, "highest_NQR_line_MHz": 11.4}, "Ge2": {"Vzz_1e21_V_per_m2": -11.0, "asymmetry": 0.43, "Vzz_axis": "along a", "isotope": "73Ge", "quadrupole_coupling_size_MHz": 52.0, "highest_NQR_line_MHz": 8.53}, "Ge3": {"Vzz_1e21_V_per_m2": 7.23, "asymmetry": 1.0, "isotope": "73Ge", "quadrupole_coupling_size_MHz": 34.3, "highest_NQR_line_MHz": 5.22}}}, "structure": {"cell": {"a": 8.165, "b": 13.901, "c": 4.994}, "sites": [["Fe", "4a", 0, 0, 0], ["Fe", "4b", 0, 0.5, 0], ["Fe", "4c", 0, 0.1629, 0.25], ["Fe", "8d", 0.25, 0.25, 0], ["Fe", "8g", 0.2315, 0.9115, 0.25], ["Ge", "4c", 0, 0.3404, 0.25], ["Ge", "4c", 0, 0.8046, 0.25], ["Ge", "8g", 0.2241, 0.5876, 0.25]], "relaxed_in": "r²SCAN", "starting_structure": "a calculated one from the Alexandria database"}, "ground_state": {"method": "r²SCAN", "program": "dft", "energy_above_hull_meV_per_atom": 92, "magnetic_order": "ferrimagnetic", "kind_of_order_is_decided_in_this_method": false}, "notes_on_the_results": {"notes": ["By Löwdin's projections, Ge1's p orbital along the axis of Vzz holds 0.87 electrons, and the two across it 1.13 each on average; Ge2's p orbital along the axis of Vzz holds 1.20 electrons, and the two across it 1.04 each on average; Ge3's p orbital along the axis of Vzz holds 1.03 electrons, and the two across it 1.13 each on average. These counts move charge from anions to cations, so they compare only between sites with like neighbours, and to about 0.03 electron. In our tests such counts followed large changes of a gradient, but not always those of about 10%.", "At Fe1, Fe2, Fe3, Fe4 and Fe5, a coarser mesh of k-points may change the gradient by up to a quarter, or by 0.04 × 10²¹ V/m² where it is small.", "Where the asymmetry is near 1, Vzz's sign and axis say little.", "The remaining notes are on the crystal's structure and ground state.", "The crystal's relaxation began in space group P6_3/mmc with 22 atoms in the primitive cell, and didn't keep that symmetry.", "The magnetic order is undecided, since the lowest states are too close to rank with confidence.", "Against the structure on which the magnetic orders were first compared, the lowest one's relaxation shifts atoms by up to 0.14 Å."]}, "run_times": {"this_property": ["r²SCAN single point with electric field gradients, 2 runs (22 atoms, spin-polarised): 97 s (324 k-points) and 2.7 min (704 k-points) on 16 vCPUs (AMD EPYC).", "r²SCAN single point (22 atoms, 360 k-points, spin-polarised): 2.0 min on 16 vCPUs (AMD EPYC).", "Together these used 1.7 vCPU-hours."]}}